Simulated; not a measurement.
{"material": "amorphous Si₇₂B₂₈ oxide", "family": "silicate glasses and oxynitrides", "design": {"base": "Si", "second": "B", "second_percent": 28, "third": null, "third_percent": 0, "fourth": null, "fourth_percent": 0, "nitrogen": 0}, "nominal_atomic_percent": {"B": 9.79, "O": 65.03, "Si": 25.17}, "method": "One cell of this glass, which learned potentials quenched from the melt and DFT then relaxed. One cell's values scatter about the glass's. Springs kept the hot anions from pairing. So fast a quench leaves more disorder than a real glass has, and the composition may really crystallise or unmix. VASP then calculated the cells in r²SCAN+rVV10 at one k-point, without spin. A cell counts as relaxed if no force is over 0.15 eV/Å. A learned potential proposes how the ions follow a strain or a field, and directions in which it slides are pinned. That can leave one cell's modulus a fifth too high. The moduli are Voigt's averages, an upper bound. Neighbours are counted within 1.32 times the cation's usual distance to its three nearest anions, and their means are over the cations. The mean bond length averages each kind of bond's median. The formation energy is from the elements' crystals and molecules, whose runs had their own cutoff and k-meshes, with no correction. The electrons' responses are plain r²SCAN's. The spectrum is of independent electrons on a finer mesh, with the empty bands raised by HSE06's shift. Tauc's line is fitted where α is 30,000 to 200,000 per cm, and no gap is given where it ends well below the cells' lowest transitions. The index is at 633 nm, from ε∞ in a finite field, with that spectrum's dispersion.", "check_against_measurements": {"summary": "Against measurements on dense films and bulk glasses of oxides and oxynitrides, this method's mean error, and its root-mean-square error in a change, were: density 1% low and 5% (45 cases); Young's modulus 18% low and 21% (29 cases); index 1% high and 3% (34 cases); dielectric constant κ 3% low and 37% (76 cases); Tauc gap 13% low and 23% (31 cases, and 1 with no value). Over amorphous materials of all sorts, they were 1% high and 2% for 50 bond lengths, and 1% high and 13% for 53 coordination numbers. No formation energy or thermal conductivity was compared.", "properties": {"density": {"bar": "met", "least_change_taken_as_resolved": "12%"}, "Young's modulus": {"bar": "missed, with an error in a change of 21% (23% among films), against a bar of 11% and 64% for predicting no change", "least_change_taken_as_resolved": "26%"}, "refractive index": {"bar": "missed, with an error in a change of 4.1% among films, against a bar of 3.5% and 19% for predicting no change", "least_change_taken_as_resolved": "7%"}, "dielectric constant κ": {"bar": "missed, with an error in a change of 37% (45% among films), against a bar of 15% and 90% for predicting no change", "least_change_taken_as_resolved": "57%"}, "Tauc gap": {"bar": "missed, with an error in a change of 23%, against a bar of 9% and 39% for predicting no change", "least_change_taken_as_resolved": "26%"}, "mean bond length": {"bar": "missed, with an error in a change of 2.7% among films, against a bar of 2% and 22% for predicting no change", "least_change_taken_as_resolved": "4%"}, "mean coordination number": {"bar": "missed, with an error in a change of 13% (15% among films), against a bar of 10% and 69% for predicting no change", "least_change_taken_as_resolved": "17%"}}}, "atoms_in_the_cell": {"B": 10, "O": 67, "Si": 26}, "density_g_per_cm3": 2.215, "youngs_modulus_gpa": 58.533, "mean_coordination": 3.694, "mean_bond_length_angstrom": 1.564, "formation_energy_ev_per_atom": -2.835, "static_dielectric_constant": 3.854, "refractive_index": 1.482, "tauc_gap_ev": 7.9, "bulk_modulus_gpa": 32.088, "shear_modulus_gpa": 24.471, "electronic_dielectric_constant": 2.172, "hse06_gap_between_levels_at_gamma_ev": 7.062, "failures": [], "structure_from_the_learned_potential": {"cubic_cell_side_angstrom": 11.282, "positions_angstrom": {"B": [[8.405, 2.803, 10.249], [0.224, 10.353, 8.991], [4.252, 8.952, 4.23], [10.406, 3.116, 7.019], [0.53, 10.99, 3.843], [4.26, 7.076, 8.821], [1.674, 4.538, 0.424], [1.411, 3.889, 7.898], [8.708, 3.743, 5.274], [4.151, 7.254, 2.394]], "O": [[0.767, 5.269, 1.137], [1.44, 3.187, 0.314], [1.094, 9.799, 3.486], [0.299, 10.038, 0.644], [10.248, 8.796, 4.692], [0.5, 0.043, 5.15], [1.107, 7.338, 3.928], [2.223, 4.136, 6.828], [0.061, 3.713, 7.822], [1.994, 4.978, 4.386], [11.118, 7.635, 10.899], [4.154, 1.039, 3.208], [9.445, 5.505, 1.045], [1.779, 0.746, 1.102], [3.966, 5.75, 8.792], [3.818, 9.219, 5.488], [7.857, 7.872, 5.023], [2.804, 5.074, 11.126], [8.398, 2.467, 4.764], [2.728, 2.95, 2.485], [8.332, 8.421, 9.17], [9.144, 9.236, 0.308], [0.237, 6.099, 6.042], [10.363, 7.879, 7.55], [8.35, 2.637, 0.266], [5.84, 11.175, 1.494], [6.768, 9.733, 10.788], [0.917, 0.237, 8.962], [1.019, 2.654, 4.979], [3.668, 3.019, 4.934], [5.694, 0.855, 10.297], [3.392, 1.178, 9.111], [6.143, 5.963, 4.02], [4.828, 7.625, 9.953], [8.578, 10.78, 4.509], [4.261, 8.075, 1.317], [2.995, 10.286, 7.694], [8.459, 2.994, 9.048], [1.076, 6.705, 8.67], [4.304, 5.901, 2.237], [8.626, 1.268, 2.496], [1.613, 8.264, 6.621], [3.946, 7.762, 3.642], [10.56, 1.773, 6.712], [2.022, 3.884, 9.098], [4.58, 3.415, 9.716], [5.296, 3.544, 2.975], [2.428, 7.917, 10.751], [4.207, 10.015, 10.949], [3.864, 1.953, 0.374], [6.786, 5.126, 1.562], [5.055, 9.853, 3.592], [10.664, 8.174, 2.182], [1.965, 1.293, 6.912], [7.577, 7.198, 0.144], [3.988, 7.847, 7.731], [10.293, 3.291, 1.998], [0.959, 9.225, 9.155], [8.62, 9.59, 6.766], [10.813, 5.341, 3.47], [10.409, 1.102, 0.55], [8.228, 6.89, 2.773], [9.466, 3.872, 6.4], [10.167, 10.277, 8.764], [6.512, 0.808, 3.932], [8.314, 4.968, 4.724], [11.225, 0.44, 2.865]], "Si": [[0.686, 5.898, 4.478], [3.388, 4.537, 9.677], [10.617, 8.744, 0.687], [2.247, 3.677, 5.297], [8.001, 6.183, 1.335], [1.085, 7.802, 9.886], [0.508, 7.22, 7.194], [5.63, 10.782, 11.221], [3.936, 8.412, 11.061], [7.921, 8.625, 10.724], [8.768, 9.272, 5.187], [10.664, 4.865, 1.914], [3.091, 8.891, 6.881], [9.424, 2.086, 1.379], [7.694, 6.423, 4.237], [9.361, 9.029, 8.08], [0.279, 0.236, 1.267], [5.409, 0.038, 3.043], [4.418, 1.855, 10.144], [8.102, 1.024, 4.011], [0.66, 1.416, 5.961], [5.629, 5.107, 2.719], [0.108, 8.523, 3.579], [2.354, 0.39, 8.199], [2.449, 2.195, 1.081], [4.029, 2.636, 3.409]]}}, "structure_relaxed_by_dft": {"cubic_cell_side_angstrom": 11.271, "positions_angstrom": {"B": [[8.578, 2.697, 10.137], [0.199, 10.352, 8.995], [4.255, 8.942, 4.247], [10.346, 3.108, 7.075], [0.525, 10.993, 3.844], [4.246, 7.091, 8.818], [1.688, 4.535, 0.426], [1.384, 3.907, 7.911], [8.714, 3.731, 5.261], [4.148, 7.24, 2.408]], "O": [[0.778, 5.265, 1.137], [1.453, 3.18, 0.311], [1.11, 9.806, 3.489], [0.293, 10.022, 0.626], [10.262, 8.783, 4.695], [0.476, 0.064, 5.148], [1.134, 7.337, 3.909], [2.184, 4.155, 6.826], [0.039, 3.713, 7.851], [2.001, 4.981, 4.377], [11.082, 7.618, 10.882], [4.142, 1.018, 3.249], [9.443, 5.511, 1.035], [1.794, 0.733, 1.107], [3.979, 5.758, 8.796], [3.795, 9.234, 5.491], [7.871, 7.856, 5.007], [2.824, 5.071, 11.125], [8.434, 2.452, 4.739], [2.718, 2.932, 2.5], [8.298, 8.436, 9.158], [9.118, 9.22, 0.319], [0.227, 6.107, 6.02], [10.323, 7.875, 7.539], [8.412, 2.647, 0.165], [5.816, 11.173, 1.506], [6.728, 9.705, 10.811], [0.9, 0.247, 8.994], [0.996, 2.663, 4.982], [3.65, 3.014, 4.95], [5.69, 0.848, 10.293], [3.371, 1.186, 9.134], [6.15, 5.933, 4.019], [4.807, 7.653, 9.95], [8.599, 10.764, 4.452], [4.221, 8.068, 1.33], [2.96, 10.296, 7.696], [8.725, 2.771, 8.929], [1.061, 6.702, 8.648], [4.316, 5.888, 2.235], [8.598, 1.284, 2.442], [1.577, 8.286, 6.61], [3.955, 7.746, 3.662], [10.527, 1.772, 6.735], [2.029, 3.9, 9.097], [4.59, 3.413, 9.706], [5.284, 3.519, 2.98], [2.402, 7.911, 10.741], [4.168, 10.022, 10.963], [3.878, 1.964, 0.393], [6.792, 5.093, 1.565], [5.085, 9.831, 3.617], [10.663, 8.174, 2.185], [1.934, 1.312, 6.931], [7.556, 7.176, 0.13], [3.943, 7.855, 7.732], [10.287, 3.292, 1.983], [0.927, 9.217, 9.15], [8.604, 9.599, 6.736], [10.805, 5.351, 3.46], [10.423, 1.103, 0.526], [8.205, 6.893, 2.754], [9.429, 3.875, 6.415], [10.134, 10.279, 8.748], [6.523, 0.808, 3.929], [8.334, 4.948, 4.678], [11.203, 0.436, 2.851]], "Si": [[0.694, 5.904, 4.463], [3.402, 4.542, 9.67], [10.598, 8.73, 0.686], [2.229, 3.683, 5.301], [7.99, 6.168, 1.322], [1.061, 7.793, 9.871], [0.483, 7.224, 7.178], [5.601, 10.771, 11.227], [3.902, 8.414, 11.066], [7.894, 8.614, 10.718], [8.772, 9.265, 5.16], [10.659, 4.87, 1.907], [3.06, 8.904, 6.878], [9.43, 2.091, 1.34], [7.701, 6.405, 4.224], [9.325, 9.035, 8.062], [0.29, 0.227, 1.256], [5.407, 0.03, 3.064], [4.419, 1.857, 10.146], [8.116, 1.026, 3.976], [0.631, 1.431, 5.973], [5.628, 5.08, 2.72], [0.131, 8.524, 3.576], [2.328, 0.409, 8.217], [2.452, 2.188, 1.088], [4.017, 2.618, 3.428]]}}, "run_times": ["melt and quench on the learned potential PET-MAD-S 1.6, 6 runs (100 to 103 atoms): 3,117 to 4,830 s each on 4 vCPUs (AMD EPYC, Intel Xeon).", "r²SCAN+rVV10 relaxation in VASP, 6 runs (100 to 103 atoms): 241 to 648 s each on 16 vCPUs (AMD EPYC, Intel Xeon).", "r²SCAN response to a field in VASP, 4 runs (100 to 103 atoms): 569 to 1,687 s each on 16 vCPUs (AMD EPYC, Intel Xeon).", "r²SCAN response to a field in VASP (again, by damped steps, as the Born charges had missed their sum rule), 3 runs (100 to 103 atoms): 1,011 to 1,129 s each on 16 vCPUs (Intel Xeon).", "r²SCAN+rVV10 force constants in VASP, 4 runs (100 to 103 atoms): 409 to 739 s each on 16 vCPUs (AMD EPYC, Intel Xeon).", "r²SCAN+rVV10 elastic constants in VASP, 6 runs (100 to 103 atoms): 703 to 1,034 s each on 16 vCPUs (AMD EPYC, Intel Xeon).", "HSE06 levels in VASP, 4 runs (100 to 103 atoms): 112 to 147 s each on 16 vCPUs (AMD EPYC, Intel Xeon).", "r²SCAN optical spectrum in VASP, 4 runs (100 to 103 atoms): 348 to 717 s each on 16 vCPUs (AMD EPYC, Intel Xeon)."]}